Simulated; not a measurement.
{"formula": "MgTi3O6", "space_group": "R-3", "property": "surface energy and band edges", "of": {"face": "(1 0 -1 4)", "termination": "O, with O at 0.08 Å and Ti at 0.34 Å beneath it as cut"}, "method": {"name": "r²SCAN+U (U = 1.4 eV on Ti) on a slab, with HSE06 for the band edges that are marked so", "program": "dft"}, "notes": ["The cut breaks 15.1 Ti–O (2.02 to 2.09 Å) and 5.0 Mg–O (2.09 Å) bonds per nm², for the two new faces together.", "With a U, the d or f electrons at a face may have several states, and no other was sought.", "The slab is bare and stoichiometric. A learned potential (PET-OMat) chose its cut and starting positions, from which r²SCAN+U relaxed it, with its middle held.", "The remaining notes are on the crystal's structure and ground state.", "r²SCAN+U can choose the wrong magnetic order, or give one to a crystal that really has none.", "A U can give moments to a compound with one d electron that really has none, as it does the metal SrVO₃, and VO₂, whose ions really pair."], "caution": "Some of these results are doubtful; see the notes after them.", "structure": {"cell": {"a": 5.225, "c": 13.781}, "sites": [["Mg", "3a", 0, 0, 0], ["Ti", "3b", 0, 0, 0.5], ["Ti", "6c", 0, 0, 0.3106], ["O", "18f", -0.003, 0.303, 0.4094]], "relaxed_in": "r²SCAN+U (U = 1.4 eV on Ti)", "starting_structure": "a calculated one from the Alexandria database", "slab": {"atoms": 120, "thickness_A": 16.4, "surface_cell": {"a": 5.22, "b": 15.17, "gamma": 90.0}}}, "values": {"surface_energy_J_per_m2": null, "ionisation_energy_eV": null, "electron_affinity_eV": null}, "ground_state": {"method": "r²SCAN+U", "program": "dft", "energy_above_hull_meV_per_atom": 79, "magnetic_order": "antiferromagnetic"}, "notes_on_the_results": {"notes": ["Those differ slightly, which adds to the error of any difference between the runs, and can by itself fail a check.", "The slab, or the cell that it's set against, may not have kept the crystal's state of spins and orbitals. So its figures are unreliable, and none is given as a value.", "The remaining notes are on the crystal's structure and ground state.", "Another structure of this formula, one from the Materials Project in space group Cm, lies 30 meV per atom below the crystal."], "on_the_method": {"known_error": "None applies, since it gives no value."}}, "run_times": {"this_property": ["The learned potential PET-OMat, first guess at the structure, which DFT may not use (20 atoms): 9 s on 4 vCPUs (Intel Xeon).", "The learned potential PET-OMat, screening and relaxations of candidate slabs, 5 runs: from 75 s (at most 96 atoms, 1 face) to 7.4 min (at most 200 atoms, 8 faces) on 16 vCPUs, summing to 15 min.", "r²SCAN+U relaxation in a fixed cell, 8 runs (spin-polarised, cell with vacuum): from 2.9 min (40 atoms, 16 k-points, 13 steps) to 22 min (120 atoms, 15 k-points, 8 steps) on 16 vCPUs, summing to 69 min.", "r²SCAN+U single point, 15 runs (spin-polarised): from 12 s (40 atoms, 16 k-points, cell with vacuum) to 7.1 min (120 atoms, 24 k-points, cell with vacuum) on 16 vCPUs, summing to 38 min.", "r²SCAN+U single point (20 atoms, 48 k-points, spin-polarised): 39 s on 4 vCPUs (Intel Xeon).", "r²SCAN+U single point with band energies, 2 runs (120 atoms, bands at 22 k-points, spin-polarised, cell with vacuum): 6.6 min (12 k-points) and 14 min (24 k-points) on 16 vCPUs.", "r²SCAN+U single point with band energies (20 atoms, 32 k-points, bands at 1 k-point, spin-polarised): 13 s on 4 vCPUs (Intel Xeon).", "HSE06 single point with band energies (20 atoms, 32 k-points, bands at 1 k-point, spin-polarised): 2.0 min on 16 vCPUs (Intel Xeon).", "HSE06 single point (80 atoms, 8 k-points, spin-polarised, cell with vacuum): 12 min on 32 vCPUs (Intel Xeon).", "HSE06 single point (80 atoms, 8 k-points, spin-polarised, cell with vacuum): 8.2 min on 16 vCPUs (AMD EPYC).", "r²SCAN+U single point, 2 runs (60 atoms, spin-polarised, cell with vacuum): 4.7 min (16 k-points) and 62 min (121 k-points) on 16 vCPUs (Intel Xeon).", "r²SCAN+U relaxation in a fixed cell (60 atoms, 25 k-points, spin-polarised, cell with vacuum, 9 steps): 13 min on 16 vCPUs (AMD EPYC).", "HSE06 single point (40 atoms, 16 k-points, spin-polarised, cell with vacuum): 3.3 h on 16 vCPUs (Intel Xeon).", "Together these used 120 vCPU-hours.", "These runs were for 4 cuts of its faces together."]}}